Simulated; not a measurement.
{"material": "KSbO₃/KTaO₃ on SrTiO₃(001)", "family": "junctions of perovskite oxides", "design": {"substrate": "SrTiO3", "face": "001", "first": "KSbO3", "second": "KTaO3"}, "junction": "KSbO₃/KTaO₃ on SrTiO₃(001)", "structure": "perovskite", "substrate": "SrTiO₃", "face": "(001)", "method": {"program": "dft", "version": "0.2.0 for most permittivities and relaxations of superlattices", "settings": "PAW at 520 eV. Each layer is relaxed in r²SCAN as a strained bulk crystal. Its band edges are those of a dielectric-dependent hybrid, which is PBE0 with its share of exact exchange set once to the inverse of the layer's electronic permittivity in r²SCAN. r²SCAN adds the shifts from a finer k-mesh and from spin–orbit coupling. The potentials at the atoms of an r²SCAN superlattice line up the two layers, whose middles are held while the interfaces relax, and the barriers are the mean of its two interfaces'."}, "check_against_measurements": {"summary": "The barrier for holes was compared with five measured junctions (Schafranek et al., 2011; Treske et al., 2015; Baniecki et al., 2017; Kim et al., 2019; Hoffmann et al., 2026), which are too few for a verdict. Two of the five are photoemission values that their authors think 0.3 and 0.4 eV too small, and two more junctions were left out since laboratories disagree. Its mean error was 0.58 eV in a value, more than the measured values' mean size of 0.34 eV, and 0.43 eV in a change between two junctions, which beats predicting no change (0.73 eV) only through one of the five. Two barriers calculated as 1.1 eV were measured as 0.16 and 0.30 eV, and one calculated as −0.54 eV as 0.15 eV. HSE06, which hadn't been chosen beforehand, did better on the same five, with 0.37 eV in a value and 0.16 eV in a change. The barrier for electrons did worse than predicting no change, with a mean error of 1.2 eV on six junctions, whose values were derived from valence offsets and gaps, or from tunnelling fits that their authors call underestimates (Kim et al., 2017 and 2019; Cho et al., 2021). Alloys and the gaps are unchecked.", "properties": {"barrier for holes": {"bar": "missed, with too few cases, an error in a change of 0.43 eV, against a bar of 0.35 and 0.73 for predicting no change, and an error in a value of 0.58 eV, against a bar of 0.17", "least_change_taken_as_resolved": "0.75 eV"}}, "failed": {"barrier for electrons": "an error in a change of 0.83 eV, against a bar of 0.13 and 0.27 for predicting no change"}}, "warnings": "An alloy is one small ordered cell, the interfaces are undoped, and the atoms don't vibrate. Whether a layer could be grown, or would relax its strain, separate or take another structure, is untested. Each bulk layer keeps a centre of inversion, so a ferroelectric is calculated unpolarised. The superlattice's free planes can polarise. In five junctions with a titanate, barring their moves in the plane changed the r²SCAN line-up by up to 0.05 eV. Relaxed in the DFT code's r²SCAN, eleven alloys' lattice constants lay from 0.1% below to 0.8% above the interpolated ones, so an alloy's strains can be out by that much. Two B cations in equal amounts are in rock-salt order, whose gap may be far from a random alloy's. The layers share an AO plane at one interface and a BO₂ plane at the other, and the barriers are the mean of the two. Those planes leave no charge even where the cations' valences differ, so any electron gas is left out.", "definitions": "The barrier for electrons is the second layer's conduction edge less the first's, and that for holes is the first's valence edge less the second's. Of the four methods, the last is the result, and the only one that the check against measurements speaks of. The substrate only sets the lattice in the plane. Strain is positive under tension, against a lattice that in an alloy is interpolated linearly between calculated ones.", "barriers_from_the_first_layer_into_the_second_eV": {"r²SCAN": {"electrons": 2.343, "holes": 0.045}, "HSE06": {"electrons": 2.723, "holes": -0.13}, "dielectric-dependent hybrid": {"electrons": 2.726, "holes": -0.164}, "that hybrid with spin–orbit coupling": {"electrons": 2.577, "holes": -0.16}}, "calculated_alignment": "staggered (type II)", "layers": [{"material": "KSbO₃", "is_an_ordered_model_of_an_alloy": false, "strains_along_the_cell_vectors_in_the_plane_percent": [-1.46, -1.46], "principal_strains_in_the_plane_percent": [-1.46, -1.46], "strain_along_the_growth_percent": 0.57, "mean_bonds_A": {"Sb–O": 1.968}, "mean_B_O_B_angles_degrees": {"in the plane": 174.0, "across the plane": 179.7}, "electronic_permittivity_r2scan": 4.64, "share_of_exact_exchange": 0.216, "orbitals_of_the_edges_r2scan": {"valence": {"O 2p": 1.0}, "conduction": {"O 2s": 0.139, "O 2p": 0.501, "Sb 5s": 0.352, "K 4s": 0.006}}, "gap_eV": {"r²SCAN": 0.292, "HSE06": 1.047, "dielectric-dependent hybrid": 1.437, "that hybrid with spin–orbit coupling": 1.436}, "structure_before_relaxing_A": {"symbols": ["O", "O", "O", "O", "O", "O", "O", "O", "O", "O", "O", "O", "Sb", "Sb", "Sb", "Sb", "K", "K", "K", "K"], "cell": [[5.524, 0.0, 0.0], [0.0, 5.524, 0.0], [0.0, 0.0, 7.999412]], "positions": [[1.2429, 1.5191, -0.199962], [4.0049, 1.2429, 0.199962], [1.5191, 4.2811, -0.199962], [4.2811, 4.0049, 0.199962], [0.276232, 0.0, 1.999853], [2.485768, 2.762, 1.999853], [1.5191, 1.2429, 4.199668], [4.2811, 1.5191, 3.799744], [1.2429, 4.0049, 4.199668], [4.0049, 4.2811, 3.799744], [-0.276232, 0.0, 5.999559], [3.038232, 2.762, 5.999559], [0.0, 0.0, 0.0], [2.762, 2.762, 0.0], [0.0, 0.0, 3.999706], [2.762, 2.762, 3.999706], [2.762, 0.0, 1.999853], [0.0, 2.762, 1.999853], [2.762, 0.0, 5.999559], [0.0, 2.762, 5.999559]]}, "structure_after_relaxing_A": {"symbols": ["O", "O", "O", "O", "O", "O", "O", "O", "O", "O", "O", "O", "Sb", "Sb", "Sb", "Sb", "K", "K", "K", "K"], "cell": [[5.524, 0.0, 0.0], [0.0, 5.524, 0.0], [0.0, -0.00082, 7.974141]], "positions": [[1.308418, 1.452748, 7.970635], [4.070418, 1.308431, 0.003506], [1.453582, 4.214748, 7.970635], [4.215582, 4.070431, 0.003506], [0.004821, -0.000205, 1.993535], [2.757179, 2.761795, 1.993535], [1.453582, 1.308021, 3.990576], [4.215582, 1.453158, 3.983565], [1.308418, 4.070021, 3.990576], [4.070418, 4.215158, 3.983565], [5.519179, -0.000615, 5.980606], [2.766821, 2.761385, 5.980606], [0.0, 0.0, -0.0], [2.762, 2.762, -0.0], [0.0, -0.00041, 3.987071], [2.762, 2.76159, 3.987071], [2.76215, -0.000205, 1.993535], [-0.00015, 2.761795, 1.993535], [2.76185, -0.000615, 5.980606], [0.00015, 2.761385, 5.980606]]}}, {"material": "KTaO₃", "is_an_ordered_model_of_an_alloy": false, "strains_along_the_cell_vectors_in_the_plane_percent": [-2.11, -2.11], "principal_strains_in_the_plane_percent": [-2.11, -2.11], "strain_along_the_growth_percent": 0.8, "mean_bonds_A": {"Ta–O": 1.972}, "mean_B_O_B_angles_degrees": {"in the plane": 179.8, "across the plane": 180.0}, "electronic_permittivity_r2scan": 4.86, "share_of_exact_exchange": 0.206, "orbitals_of_the_edges_r2scan": {"valence": {"O 2p": 0.999}, "conduction": {"Ta 5d": 1.0}}, "gap_eV": {"r²SCAN": 2.68, "HSE06": 3.64, "dielectric-dependent hybrid": 3.999, "that hybrid with spin–orbit coupling": 3.854}, "structure_before_relaxing_A": {"symbols": ["O", "O", "O", "O", "O", "O", "O", "O", "O", "O", "O", "O", "Ta", "Ta", "Ta", "Ta", "K", "K", "K", "K"], "cell": [[5.524, 0.0, 0.0], [0.0, 5.524, 0.0], [0.0, 0.0, 8.082705]], "positions": [[1.2429, 1.5191, -0.202078], [4.0049, 1.2429, 0.202078], [1.5191, 4.2811, -0.202078], [4.2811, 4.0049, 0.202078], [0.276186, 0.0, 2.020676], [2.485814, 2.762, 2.020676], [1.2429, 1.5191, 4.24343], [4.0049, 1.2429, 3.839274], [1.5191, 4.2811, 4.24343], [4.2811, 4.0049, 3.839274], [-0.276186, 0.0, 6.062029], [3.038186, 2.762, 6.062029], [0.0, 0.0, 0.0], [2.762, 2.762, 0.0], [0.0, 0.0, 4.041352], [2.762, 2.762, 4.041352], [2.762, 0.0, 2.020676], [0.0, 2.762, 2.020676], [2.762, 0.0, 6.062029], [0.0, 2.762, 6.062029]]}, "structure_after_relaxing_A": {"symbols": ["O", "O", "O", "O", "O", "O", "O", "O", "O", "O", "O", "O", "Ta", "Ta", "Ta", "Ta", "K", "K", "K", "K"], "cell": [[5.524, 0.0, 0.0], [0.0, 5.524, 0.0], [0.0, 0.0, 8.043456]], "positions": [[1.378832, 1.383162, 8.042561], [4.140832, 1.378838, 0.000896], [1.383168, 4.145162, 8.042561], [4.145168, 4.140838, 0.000896], [0.00083, 0.000186, 2.010864], [2.76117, 2.762186, 2.010864], [1.378832, 1.383162, 4.022624], [4.140832, 1.378838, 4.020832], [1.383168, 4.145162, 4.022624], [4.145168, 4.140838, 4.020832], [5.52317, -0.000186, 6.032592], [2.76283, 2.761814, 6.032592], [0.0, 0.0, -0.0], [2.762, 2.762, -0.0], [0.0, 0.0, 4.021728], [2.762, 2.762, 4.021728], [2.761977, -3e-06, 2.010864], [2.3e-05, 2.761997, 2.010864], [2.762023, 3e-06, 6.032592], [-2.3e-05, 2.762003, 6.032592]]}}], "superlattice": {"thicknesses_A": {"KSbO₃": 21.9, "KTaO₃": 26.1}, "atoms_held": [1, 3, 6, 8, 11, 14, 17, 20, 23, 26, 29, 31, 34, 36, 39, 42, 45, 48, 51, 53, 56, 59, 63, 66, 70, 73, 76, 79, 82, 85, 89, 92, 95, 98, 102, 105, 108, 111, 115, 118], "structure_before_relaxing_A": {"symbols": ["O", "O", "O", "O", "O", "O", "O", "O", "O", "O", "O", "O", "O", "O", "O", "O", "O", "O", "O", "O", "O", "O", "O", "O", "O", "O", "O", "O", "O", "O", "O", "O", "O", "Sb", "Sb", "Sb", "Sb", "Sb", "Sb", "Sb", "Sb", "Sb", "Sb", "Sb", "K", "K", "K", "K", "K", "K", "K", "K", "K", "K", "K", "O", "O", "O", "O", "O", "O", "O", "O", "O", "O", "O", "O", "O", "O", "O", "O", "O", "O", "O", "O", "O", "O", "O", "O", "O", "O", "O", "O", "O", "O", "O", "O", "O", "O", "O", "O", "O", "O", "O", "Ta", "Ta", "Ta", "Ta", "Ta", "Ta", "Ta", "Ta", "Ta", "Ta", "Ta", "Ta", "Ta", "K", "K", "K", "K", "K", "K", "K", "K", "K", "K", "K", "K", "K"], "cell": [[5.524, 0.0, 0.0], [0.0, 5.524, 0.0], [0.0, -0.002255, 48.07012]], "positions": [[1.308418, 1.451313, 48.066614], [1.308418, 1.452748, 7.970635], [1.308418, 1.451928, 15.944776], [4.070418, 1.307611, 7.977647], [4.070418, 1.306791, 15.951788], [1.453582, 4.213313, 48.066614], [1.453582, 4.214748, 7.970635], [1.453582, 4.213928, 15.944776], [4.215582, 4.069611, 7.977647], [4.215582, 4.068791, 15.951788], [0.004821, 5.523795, 1.993535], [0.004821, 5.522975, 9.967676], [0.004821, 5.522155, 17.941817], [2.757179, 2.761795, 1.993535], [2.757179, 2.760975, 9.967676], [2.757179, 2.760155, 17.941817], [1.453582, 1.308021, 3.990576], [1.453582, 1.307201, 11.964717], [1.453582, 1.306381, 19.938858], [4.215582, 1.453158, 3.983565], [4.215582, 1.452338, 11.957706], [4.215582, 1.451518, 19.931847], [1.308418, 4.070021, 3.990576], [1.308418, 4.069201, 11.964717], [1.308418, 4.068381, 19.938858], [4.070418, 4.215158, 3.983565], [4.070418, 4.214338, 11.957706], [4.070418, 4.213518, 19.931847], [5.519179, 5.523385, 5.980606], [5.519179, 5.522565, 13.954747], [2.766821, 2.761385, 5.980606], [2.766821, 2.760565, 13.954747], [2.766821, 2.759745, 21.928888], [0.0, 0.0, -0.0], [0.0, 5.52318, 7.974141], [0.0, 5.52236, 15.948282], [2.762, 2.76118, 7.974141], [2.762, 2.76036, 15.948282], [0.0, 5.52359, 3.987071], [0.0, 5.52277, 11.961212], [0.0, 5.52195, 19.935353], [2.762, 2.76159, 3.987071], [2.762, 2.76077, 11.961212], [2.762, 2.75995, 19.935353], [2.76215, 5.523795, 1.993535], [2.76215, 5.522975, 9.967676], [2.76215, 5.522155, 17.941817], [5.52385, 2.761795, 1.993535], [5.52385, 2.760975, 9.967676], [5.52385, 2.760155, 17.941817], [2.76185, 5.523385, 5.980606], [2.76185, 5.522565, 13.954747], [0.00015, 2.761385, 5.980606], [0.00015, 2.760565, 13.954747], [0.00015, 2.759745, 21.928888], [1.378832, 1.380907, 23.938857], [1.378832, 1.380907, 31.982313], [1.378832, 1.380907, 40.025769], [4.140832, 1.376583, 23.940648], [4.140832, 1.376583, 31.984104], [4.140832, 1.376583, 40.02756], [4.140832, 1.378838, 0.000896], [1.383168, 4.142907, 23.938857], [1.383168, 4.142907, 31.982313], [1.383168, 4.142907, 40.025769], [4.145168, 4.138583, 23.940648], [4.145168, 4.138583, 31.984104], [4.145168, 4.138583, 40.02756], [4.145168, 4.140838, 0.000896], [0.00083, 5.521931, 25.950616], [0.00083, 5.521931, 33.994072], [0.00083, 5.521931, 42.037528], [2.76117, 2.759931, 25.950616], [2.76117, 2.759931, 33.994072], [2.76117, 2.759931, 42.037528], [1.378832, 1.380907, 27.962376], [1.378832, 1.380907, 36.005832], [1.378832, 1.380907, 44.049288], [4.140832, 1.376583, 27.960584], [4.140832, 1.376583, 36.00404], [4.140832, 1.376583, 44.047496], [1.383168, 4.142907, 27.962376], [1.383168, 4.142907, 36.005832], [1.383168, 4.142907, 44.049288], [4.145168, 4.138583, 27.960584], [4.145168, 4.138583, 36.00404], [4.145168, 4.138583, 44.047496], [5.52317, 5.521559, 21.928888], [5.52317, 5.521559, 29.972344], [5.52317, 5.521559, 38.0158], [5.52317, 5.521559, 46.059256], [2.76283, 2.759559, 29.972344], [2.76283, 2.759559, 38.0158], [2.76283, 2.759559, 46.059256], [0.0, 5.521745, 23.939752], [0.0, 5.521745, 31.983208], [0.0, 5.521745, 40.026664], [2.762, 2.759745, 23.939752], [2.762, 2.759745, 31.983208], [2.762, 2.759745, 40.026664], [2.762, 2.762, -0.0], [0.0, 5.521745, 27.96148], [0.0, 5.521745, 36.004936], [0.0, 5.521745, 44.048392], [2.762, 2.759745, 27.96148], [2.762, 2.759745, 36.004936], [2.762, 2.759745, 44.048392], [2.761977, 5.521742, 25.950616], [2.761977, 5.521742, 33.994072], [2.761977, 5.521742, 42.037528], [2.3e-05, 2.759742, 25.950616], [2.3e-05, 2.759742, 33.994072], [2.3e-05, 2.759742, 42.037528], [2.762023, 5.521748, 21.928888], [2.762023, 5.521748, 29.972344], [2.762023, 5.521748, 38.0158], [2.762023, 5.521748, 46.059256], [5.523977, 2.759748, 29.972344], [5.523977, 2.759748, 38.0158], [5.523977, 2.759748, 46.059256]]}, "structure_after_relaxing_A": {"symbols": ["O", "O", "O", "O", "O", "O", "O", "O", "O", "O", "O", "O", "O", "O", "O", "O", "O", "O", "O", "O", "O", "O", "O", "O", "O", "O", "O", "O", "O", "O", "O", "O", "O", "Sb", "Sb", "Sb", "Sb", "Sb", "Sb", "Sb", "Sb", "Sb", "Sb", "Sb", "K", "K", "K", "K", "K", "K", "K", "K", "K", "K", "K", "O", "O", "O", "O", "O", "O", "O", "O", "O", "O", "O", "O", "O", "O", "O", "O", "O", "O", "O", "O", "O", "O", "O", "O", "O", "O", "O", "O", "O", "O", "O", "O", "O", "O", "O", "O", "O", "O", "O", "Ta", "Ta", "Ta", "Ta", "Ta", "Ta", "Ta", "Ta", "Ta", "Ta", "Ta", "Ta", "Ta", "K", "K", "K", "K", "K", "K", "K", "K", "K", "K", "K", "K", "K"], "cell": [[5.524, 0.0, 0.0], [0.0, 5.524, 0.0], [0.0, -0.002255, 48.07012]], "positions": [[1.375288, 1.381867, 48.054813], [1.308418, 1.452748, 7.970635], [1.293827, 1.466835, 15.949286], [4.070418, 1.307611, 7.977647], [4.055804, 1.292528, 15.953647], [1.383416, 4.147515, 48.054834], [1.453582, 4.214748, 7.970635], [1.467833, 4.228555, 15.948976], [4.215582, 4.069611, 7.977647], [4.229872, 4.054779, 15.953447], [0.001297, 5.525101, 1.991448], [0.004821, 5.522975, 9.967676], [0.001996, 5.522577, 17.944636], [2.761117, 2.76242, 1.997636], [2.757179, 2.760975, 9.967676], [2.760196, 2.7608, 17.944644], [1.426503, 1.334206, 3.980815], [1.453582, 1.307201, 11.964717], [1.422236, 1.338548, 19.950724], [4.189467, 1.425805, 3.978366], [4.215582, 1.452338, 11.957706], [4.184251, 1.420675, 19.948873], [1.334929, 4.0977, 3.980402], [1.308418, 4.069201, 11.964717], [1.340156, 4.100617, 19.950662], [4.098126, 4.188983, 3.97757], [4.070418, 4.214338, 11.957706], [4.102174, 4.182598, 19.94931], [5.521023, 5.523157, 5.980355], [5.519179, 5.522565, 13.954747], [2.765178, 2.761391, 5.98007], [2.766821, 2.760565, 13.954747], [2.762449, 2.760162, 21.932405], [0.000294, -0.000165, -0.011398], [0.0, 5.52318, 7.974141], [-0.000193, 5.522675, 15.949882], [2.762, 2.76118, 7.974141], [2.762101, 2.760668, 15.949888], [8.3e-05, 5.52379, 3.986304], [0.0, 5.52277, 11.961212], [0.000212, 5.522577, 19.937299], [2.76227, 2.761687, 3.990222], [2.762, 2.76077, 11.961212], [2.762101, 2.760583, 19.937299], [2.762416, 5.524242, 1.995394], [2.76215, 5.522975, 9.967676], [2.762194, 5.522446, 17.955266], [5.524172, 2.762232, 1.99544], [5.52385, 2.760975, 9.967676], [5.523966, 2.760502, 17.955171], [2.761964, 5.523788, 5.974847], [2.76185, 5.522565, 13.954747], [0.000275, 2.761688, 5.974896], [0.00015, 2.760565, 13.954747], [1.3e-05, 2.76017, 21.935516], [1.378601, 1.381474, 23.948028], [1.378832, 1.380907, 31.982313], [1.379268, 1.379914, 40.027002], [4.140594, 1.376666, 23.948612], [4.140832, 1.376583, 31.984104], [4.14215, 1.377491, 40.027793], [4.141834, 1.377088, -0.014046], [1.383413, 4.143485, 23.94797], [1.383168, 4.142907, 31.982313], [1.381724, 4.142652, 40.026934], [4.145405, 4.138668, 23.948629], [4.145168, 4.138583, 31.984104], [4.144496, 4.140274, 40.027711], [4.147697, 4.142835, -0.014407], [0.000367, 5.521907, 25.946203], [0.00083, 5.521931, 33.994072], [0.000317, 5.522147, 42.043699], [2.761578, 2.759919, 25.9462], [2.76117, 2.759931, 33.994072], [2.76162, 2.760331, 42.035473], [1.379828, 1.379979, 27.959192], [1.378832, 1.380907, 36.005832], [1.380514, 1.380809, 44.044739], [4.141809, 1.377643, 27.95845], [4.140832, 1.376583, 36.00404], [4.141683, 1.378896, 44.0442], [1.382126, 4.141962, 27.959198], [1.383168, 4.142907, 36.005832], [1.382537, 4.141906, 44.04518], [4.144131, 4.139679, 27.958446], [4.145168, 4.138583, 36.00404], [4.143515, 4.139969, 44.044609], [5.523375, 5.522225, 21.932406], [5.523371, 5.521809, 29.970419], [5.52317, 5.521559, 38.0158], [5.523621, 5.523109, 46.05582], [2.76273, 2.759809, 29.970401], [2.76283, 2.759559, 38.0158], [2.762545, 2.759963, 46.059218], [-2.4e-05, 5.52206, 23.938926], [0.0, 5.521745, 31.983208], [-5.2e-05, 5.521904, 40.027134], [2.762031, 2.760059, 23.938935], [2.762, 2.759745, 31.983208], [2.762023, 2.759922, 40.028815], [2.7622, 2.761638, -0.005693], [2.1e-05, 5.521844, 27.958627], [0.0, 5.521745, 36.004936], [3.6e-05, 5.522227, 44.050042], [2.762071, 2.759843, 27.95863], [2.762, 2.759745, 36.004936], [2.762065, 2.760222, 44.048942], [2.762169, 5.522025, 25.94782], [2.761977, 5.521742, 33.994072], [2.762124, 5.521994, 42.038338], [0.000143, 2.760025, 25.947782], [2.3e-05, 2.759742, 33.994072], [4.9e-05, 2.759875, 42.038244], [2.761912, 5.522218, 21.935577], [2.7619, 5.521758, 29.97047], [2.762023, 5.521748, 38.0158], [2.761915, 5.522336, 46.052994], [5.523999, 2.759767, 29.970447], [5.523977, 2.759748, 38.0158], [5.524076, 2.760896, 46.052946]]}}, "run_times": ["r²SCAN relaxation of a strained layer in the DFT code, 4 runs (20 atoms): 23 to 76 s each on 16 vCPUs (AMD EPYC).", "r²SCAN bands and permittivity of a strained layer in the DFT code, 2 runs (20 atoms): 67 to 101 s each on 16 vCPUs (AMD EPYC, Intel Xeon).", "r²SCAN, HSE06, dielectric-dependent hybrid and spin–orbit levels of a strained layer in the DFT code, 2 runs (20 atoms): 190 to 241 s each on 16 vCPUs (Intel Xeon).", "r²SCAN relaxation of the superlattice (120 atoms): 301 s on 16 vCPUs (Intel Xeon)."]}